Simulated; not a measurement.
{"formula": "LiYF4", "space_group": "I4_1/a", "property": "the optical frequencies, with the atoms that move in each", "method": {"name": "lattice dynamics at Γ, starting from the crystal as relaxed in revPBE+D3", "program": "our DFT code", "run_in": "revPBE+D3", "as_run": ["Our DFT code calculated the vibrations at Γ by perturbation theory in revPBE+D3, for the relaxed crystal."], "in_general": "The harmonic frequencies at the zone centre of the primitive cell are calculated in the ground state's own method and magnetic order, for a metal or an insulator. They leave out the longitudinal shift, anharmonicity and the rest of the zone, so they can't show that a crystal is stable. Against 15 or more crystals' measurements, r²SCAN's and HSE06's highest frequency was typically 2 or 3% off, more if soft. Our DFT code gives the force constants, or VASP the forces on displaced atoms, from which our own scripts take them. The scripts impose the crystal's symmetry and the acoustic sum rule, and find the modes."}, "notes": ["Our DFT code calculated the vibrations at Γ by perturbation theory in revPBE+D3, for the relaxed crystal."], "values": {"lowest_optical_vibration_at_Γ_in_cm⁻¹": 139, "highest_vibration_at_Γ_without_the_longitudinal_shift_in_cm⁻¹": 452}, "structure": {"origin_choice": 2, "cell": {"a": 5.211, "c": 10.811}, "sites": [["Li", "4a", 0, 0.25, 0.125], ["Y", "4b", 0, 0.25, 0.625], ["F", "16f", 0.1655, 0.0306, 0.7941]], "relaxed_in": "revPBE+D3", "starting_structure": "a measured one from the Crystallography Open Database"}, "notes_on_the_results": {"notes": ["Optical vibrations at Γ in cm⁻¹, each with the element that has the largest share of its kinetic energy: 139 (×2, 88% F), 147 (100% F), 151 (×2, 58% F), 172 (54% F), 191 (×2, 50% Y), 195 (82% F), 230 (100% F), 234 (43% F), 235 (49% F), 238 (100% F), 275 (×2, 80% F), 306 (×2, 97% F), 311 (×2, 78% F), 312 (73% F), 343 (65% Li), 352 (100% F), 354 (96% F), 359 (×2, 66% F), 365 (89% F), 419 (60% Li), 421 (100% F), 428 (×2, 89% Li), 436 (100% F), 452 (×2, 66% Li). In a polar crystal these are the transverse frequencies.", "Each element's frequency in cm⁻¹, if one of its atoms moved in every primitive cell, all in step, with the other atoms held, as a root mean square over sites and directions: Li 388, Y 202 and F 290. The root mean square of all the frequencies at Γ, with the three acoustic ones as zero, is 297 cm⁻¹."]}, "run_times": {"this_calculation": ["Our DFT code, revPBE+D3 DFPT Γ-point phonons with their ground state (12 atoms, 75 k-points): 27 s on 16 vCPUs (AMD EPYC)."]}}